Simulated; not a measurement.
{"formula": "Y6Bi5Se", "space_group": "C2/m", "property": "electric field gradients and quadrupole couplings", "method": {"name": "r²SCAN+rVV10", "program": "dft", "known_error": "In our tests on 74 crystals, 83 quadrupole couplings of various elements lay typically 10% from the measured ones, and within 25% four times in five, though small ones can be far off."}, "notes": ["The gradients are for atoms at rest. Vzz is the tensor's principal value of largest size. A coupling is the size of eQVzz/h, for the isotope's tabulated quadrupole moment Q (Stone, IAEA, INDC(NDS)-0833, 2021, and for Bi arXiv:2503.19488). A site's number counts its element's sites in the structure's order. The gradients are calculated with harder PAW data than usual, which can change the gradients at elements other than Bi by about a tenth.", "Spin–orbit coupling is left out, which can move the gradients at and beside Bi. In our tests it moved some heavy elements' by next to nothing, and Bi's in Bi₂Se₃ by over half."], "caution": "Some of these results are doubtful; see the notes after them.", "structure": {"cell": {"a": 7.605, "b": 13.168, "c": 7.603, "beta": 109.45}, "sites": [["Y", "4i", 0.2574, 0, 0.7498], ["Y", "8j", 0.2441, 0.3372, 0.7447], ["Bi", "2a", 0, 0, 0], ["Bi", "4g", 0, 0.3301, 0], ["Bi", "4h", 0, 0.166, 0.5], ["Se", "2d", 0, 0.5, 0.5]], "relaxed_in": "r²SCAN+rVV10", "starting_structure": "a calculated one from the Alexandria database"}, "values": {"sites": {"Y1": {"Vzz_1e21_V_per_m2": 3.1, "asymmetry": 0.04}, "Y2": {"Vzz_1e21_V_per_m2": 3.02, "asymmetry": 0.03}, "Bi1": {"Vzz_1e21_V_per_m2": -3.36, "asymmetry": 0.37, "Vzz_axis": "along b", "isotope": "209Bi", "quadrupole_coupling_size_MHz": 34.3, "highest_NQR_line_MHz": 5.66}, "Bi2": {"Vzz_1e21_V_per_m2": -2.42, "asymmetry": 0.65, "Vzz_axis": "at 43° to its shortest bond (to Y)", "isotope": "209Bi", "quadrupole_coupling_size_MHz": 24.7, "highest_NQR_line_MHz": 3.98}, "Bi3": {"Vzz_1e21_V_per_m2": -3.07, "asymmetry": 0.32, "Vzz_axis": "at 52° to its shortest bond (to Y)", "isotope": "209Bi", "quadrupole_coupling_size_MHz": 31.3, "highest_NQR_line_MHz": 5.18}, "Se": {"Vzz_1e21_V_per_m2": 0.35, "asymmetry": 0.48}}}, "ground_state": {"method": "r²SCAN+rVV10", "program": "dft", "energy_above_hull_meV_per_atom": 5, "magnetic_order": "none"}, "notes_on_the_results": {"notes": ["At Bi1, a coarser mesh of k-points changes the gradient by 6%.", "By Löwdin's projections, Bi1's p orbital along the axis of Vzz holds 1.32 electrons, and the two across it 1.33 each on average; Bi2's p orbital along the axis of Vzz holds 1.32 electrons, and the two across it 1.33 each on average; Bi3's p orbital along the axis of Vzz holds 1.33 electrons, and the two across it 1.33 each on average. These counts move charge from anions to cations, so they compare only between sites with like neighbours, and to about 0.03 electron. In our tests an imbalance of under 0.2 electron followed the gradient poorly.", "At Y1, Y2 and Se, a coarser mesh of k-points may change the gradient by up to a quarter, or by 0.04 × 10²¹ V/m² where it is small."]}, "run_times": {"this_property": ["r²SCAN+rVV10 single point with electric field gradients, 2 runs (12 atoms, 800 eV cutoff): 46 s (256 k-points) and 75 s (576 k-points) on 16 vCPUs (AMD EPYC).", "r²SCAN+rVV10 single point (12 atoms, 256 k-points): 24 s on 16 vCPUs (AMD EPYC).", "Together these used 39 vCPU-minutes."]}}